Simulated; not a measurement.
{"material": "Mg(0001) on Ta₂C(01−11) (anti-CdI₂ structure)", "family": "metal films on conducting carbides and nitrides", "design": {"metal": "Mg(0001)", "substrate": "Ta2C(01-11)"}, "interface": "Mg(0001) on Ta₂C(01−11) (anti-CdI₂ structure)", "metal_structure": "hcp", "model": "A clean film on a clean face, at 0 K. It is strained to a common cell with at least six of its atoms to a layer, and never to a smaller one or a multiple of that, even where the two lattices match, so it usually meets the face at many different sites. The work of adhesion is the work to part them, or twice the metal's surface energy if that is less. The contact angle follows from it by the Young–Dupré equation.", "method": "r²SCAN+rVV10 with PAW at 450 eV, in the DFT code. The learned potential PET-MAD searched for the face's reconstruction and the film's placing, and DFT relaxed the lowest that it found, with the ceramic's lower half held and the film's outer layers rigid. There is no dipole correction. Each material's crystal and surface energy, and an insulator's band edges, were calculated once beforehand, and aren't among this design's timed runs.", "check_against_measurements": {"summary": "The work of adhesion was compared with published wetting, mostly read at second hand (Samsonov 1980, Xiao 1996, Nicholas 1998, Frage 2002, and others). Nearly all is of liquid drops, whose works were divided by 0.78, the median ratio of the liquids' measured tensions to the calculated surface energies. Only six pairs on these crystals were scored, too few for a verdict. Changes between Ag, Cu, Co and Ni on TiN were 0.89 J/m² off, against 1.68 for predicting none. The one change of substrate was 2.7 J/m² off, against a single doubtful angle for Co on ZrN, so the least change is supported only for a change of metal. On TiN and TiC, Ag, Cu, Co and Sn came out 0.5 to 1.2 J/m² too high. Pairs that reacted in the laboratory or were disputed were left out, though some are allowed here, such as Co on TiC. The angle was not scored, and the height is unchecked. Those six are all on the rock salt structure. Two that were found later, Cu on Mo₂C and Ag on Ti₂SnC, were missed by 0.1 and 0.2 J/m². The second was calculated to wet fully, so its value is just twice silver's surface energy. The other structures are unchecked, as are films of Sb, Bi and compounds.", "properties": {"work of adhesion": {"bar": "missed, with an error in a change of 1.30 J/m² where at most 0.45 was allowed, on 4 independent changes where 8 were needed", "least_change_taken_as_resolved": "1.5 J/m²"}}}, "caution": "Some of these results are doubtful; see the notes after them.", "work_of_adhesion_J_per_m2": 1.33, "work_to_part_J_per_m2": 2.52, "work_to_part_before_sides_relax_J_per_m2": 3.0, "work_to_part_by_PET_MAD_J_per_m2": 2.4, "given_back_as_sides_relax_J_per_m2": {"film": 0.36, "ceramic": 0.12}, "contact_angle_degrees": 0, "metal_surface_energy_J_per_m2": 0.66, "ceramic_surface_energy_mean_of_both_faces_J_per_m2": 3.0, "first_layer_above_highest_ceramic_atom_angstrom": 2.21, "first_layer_to_nearest_ceramic_atom": {"Mg–Ta": {"least_angstrom": 3.01, "mean_angstrom": 3.07, "film_atoms": 12, "film_atoms_near_the_least": 12, "near_means_within_angstrom": 0.35}, "Mg–C": {"least_angstrom": 2.24, "mean_angstrom": 2.98, "film_atoms": 12, "film_atoms_near_the_least": 6, "near_means_within_angstrom": 0.35}}, "in_the_top_angstrom_of_a_cell_of_the_bare_face": "1 C and 2 Ta", "area_angstrom2": 104.6, "film_principal_strains": [0.0377, -0.0434], "angle_as_laid_between_film_shortest_in_plane_bond_and_face_shortest_repeat_degrees": 27.3, "k_mesh": [3, 3, 1], "crystals": ["Ta₂C is indexed in P-3m1, with a = 3.103 Å, c = 4.933 Å, as DFT relaxed it. It started from the Crystallography Open Database's entry 8101059, which PET-MAD relaxed first."], "structure_relaxed_by_PET_MAD": {"cell_angstrom": [[-7.757, 5.617, 0.0], [-3.103, -11.234, 0.0], [0.0, 0.0, 28.504]], "elements": ["Ta", "Ta", "Ta", "Ta", "Ta", "Ta", "C", "C", "C", "C", "C", "C", "Ta", "Ta", "Ta", "Ta", "Ta", "Ta", "Ta", "Ta", "Ta", "Ta", "Ta", "Ta", "C", "C", "C", "C", "C", "C", "Ta", "Ta", "Ta", "Ta", "Ta", "Ta", "Ta", "Ta", "Ta", "Ta", "Ta", "Ta", "C", "C", "C", "C", "C", "C", "Ta", "Ta", "Ta", "Ta", "Ta", "Ta", "Ta", "Ta", "Ta", "Ta", "Ta", "Ta", "C", "C", "C", "C", "C", "C", "Ta", "Ta", "Ta", "Ta", "Ta", "Ta", "Mg", "Mg", "Mg", "Mg", "Mg", "Mg", "Mg", "Mg", "Mg", "Mg", "Mg", "Mg", "Mg", "Mg", "Mg", "Mg", "Mg", "Mg", "Mg", "Mg", "Mg", "Mg", "Mg", "Mg", "Mg", "Mg", "Mg", "Mg", "Mg", "Mg", "Mg", "Mg", "Mg", "Mg", "Mg", "Mg", "Mg", "Mg", "Mg", "Mg", "Mg", "Mg", "Mg", "Mg", "Mg", "Mg", "Mg", "Mg"], "positions_angstrom": [[-6.205, -4.563, 5.564], [-3.102, -4.563, 5.564], [-4.654, 1.054, 5.564], [-7.757, 1.054, 5.564], [-1.551, 1.054, 5.564], [-9.308, -4.563, 5.564], [-7.757, -3.072, 5.5], [-4.654, -3.072, 5.5], [-6.205, 2.546, 5.5], [-1.551, -3.072, 5.5], [-6.205, -8.689, 5.5], [-3.103, -8.689, 5.5], [-6.206, -1.592, 5.847], [-3.103, -1.592, 5.847], [-7.757, -7.21, 5.847], [-7.757, 4.025, 5.847], [-4.654, -7.21, 5.847], [-9.308, -1.592, 5.847], [-7.757, -3.292, 7.819], [-4.654, -3.292, 7.819], [-6.206, 2.325, 7.819], [-1.552, -3.292, 7.819], [-6.206, -8.91, 7.819], [-3.103, -8.91, 7.819], [-6.206, -1.761, 7.987], [-3.103, -1.761, 7.987], [-7.757, -7.378, 7.987], [-7.757, 3.856, 7.987], [-4.654, -7.378, 7.987], [-9.308, -1.761, 7.987], [-7.757, -0.232, 8.174], [-4.654, -0.232, 8.174], [-9.308, -5.849, 8.174], [-1.551, -0.232, 8.174], [-6.206, -5.849, 8.174], [-3.103, -5.849, 8.174], [-6.207, -1.998, 10.182], [-3.105, -1.998, 10.188], [-7.76, -7.616, 10.185], [-7.759, 3.62, 10.184], [-4.656, -7.617, 10.185], [-9.308, -2.0, 10.186], [-7.758, -0.463, 10.388], [-4.656, -0.462, 10.388], [-9.311, -6.079, 10.387], [-1.553, -0.463, 10.391], [-6.207, -6.083, 10.39], [-3.103, -6.082, 10.386], [-7.76, -4.564, 10.504], [-4.657, -4.565, 10.504], [-6.209, 1.056, 10.506], [-1.555, -4.562, 10.503], [-3.105, 1.054, 10.506], [-3.107, -10.177, 10.509], [-7.759, -0.624, 12.541], [-4.667, -0.623, 12.539], [-9.315, -6.233, 12.536], [-1.547, -0.625, 12.548], [-6.207, -6.254, 12.546], [-3.107, -6.24, 12.536], [-7.759, -4.732, 12.72], [-4.655, -4.735, 12.723], [-6.213, 0.891, 12.726], [-1.557, -4.73, 12.719], [-3.109, 0.888, 12.712], [-3.102, -10.34, 12.734], [-6.205, -3.249, 12.855], [-3.111, -3.238, 12.868], [-4.664, 2.381, 12.868], [-7.769, 2.375, 12.863], [-4.658, -8.86, 12.878], [-9.307, -3.236, 12.875], [-9.314, -10.457, 15.01], [-9.432, -7.503, 15.233], [-12.414, -10.617, 14.984], [-10.772, -13.263, 15.227], [-10.802, -16.244, 14.967], [-13.973, -5.078, 14.942], [-12.455, -7.673, 15.254], [-13.924, -13.151, 15.258], [-13.998, -16.096, 15.042], [-15.562, -7.612, 15.245], [-15.556, -10.589, 14.99], [-17.111, -13.396, 15.262], [-8.697, -8.199, 17.946], [-11.425, -6.311, 17.801], [-11.424, -9.508, 17.711], [-11.826, -12.774, 17.912], [-11.94, -16.05, 17.744], [-14.05, -4.434, 17.861], [-14.117, -7.719, 17.9], [-14.227, -10.914, 17.742], [-14.53, -14.269, 17.9], [-8.975, -11.564, 17.8], [-9.172, -14.696, 17.674], [-16.996, -12.177, 17.884], [-8.155, -9.808, 20.442], [-10.741, -7.935, 20.442], [-10.87, -11.212, 20.442], [-10.999, -14.488, 20.442], [-11.129, -17.765, 20.442], [-13.326, -6.063, 20.442], [-13.456, -9.339, 20.442], [-13.585, -12.616, 20.442], [-13.714, -15.893, 20.442], [-16.041, -7.467, 20.442], [-16.171, -10.744, 20.442], [-16.3, -14.02, 20.442], [-8.974, -8.091, 23.004], [-11.56, -6.219, 23.004], [-11.689, -9.495, 23.004], [-11.818, -12.772, 23.004], [-11.947, -16.049, 23.004], [-14.145, -4.346, 23.004], [-14.274, -7.623, 23.004], [-14.404, -10.9, 23.004], [-14.533, -14.176, 23.004], [-9.103, -11.368, 23.004], [-9.232, -14.644, 23.004], [-17.119, -12.304, 23.004]]}, "structure_relaxed_by_DFT": {"cell_angstrom": [[-7.757, 5.617, 0.0], [-3.103, -11.234, 0.0], [0.0, 0.0, 28.504]], "elements": ["Ta", "Ta", "Ta", "Ta", "Ta", "Ta", "C", "C", "C", "C", "C", "C", "Ta", "Ta", "Ta", "Ta", "Ta", "Ta", "Ta", "Ta", "Ta", "Ta", "Ta", "Ta", "C", "C", "C", "C", "C", "C", "Ta", "Ta", "Ta", "Ta", "Ta", "Ta", "Ta", "Ta", "Ta", "Ta", "Ta", "Ta", "C", "C", "C", "C", "C", "C", "Ta", "Ta", "Ta", "Ta", "Ta", "Ta", "Ta", "Ta", "Ta", "Ta", "Ta", "Ta", "C", "C", "C", "C", "C", "C", "Ta", "Ta", "Ta", "Ta", "Ta", "Ta", "Mg", "Mg", "Mg", "Mg", "Mg", "Mg", "Mg", "Mg", "Mg", "Mg", "Mg", "Mg", "Mg", "Mg", "Mg", "Mg", "Mg", "Mg", "Mg", "Mg", "Mg", "Mg", "Mg", "Mg", "Mg", "Mg", "Mg", "Mg", "Mg", "Mg", "Mg", "Mg", "Mg", "Mg", "Mg", "Mg", "Mg", "Mg", "Mg", "Mg", "Mg", "Mg", "Mg", "Mg", "Mg", "Mg", "Mg", "Mg"], "positions_angstrom": [[-6.205, -4.563, 5.564], [-3.102, -4.563, 5.564], [-4.654, 1.054, 5.564], [-7.757, 1.054, 5.564], [-1.551, 1.054, 5.564], [-9.308, -4.563, 5.564], [-7.757, -3.072, 5.5], [-4.654, -3.072, 5.5], [-6.205, 2.546, 5.5], [-1.551, -3.072, 5.5], [-6.205, -8.689, 5.5], [-3.103, -8.689, 5.5], [-6.206, -1.592, 5.847], [-3.103, -1.592, 5.847], [-7.757, -7.21, 5.847], [-7.757, 4.025, 5.847], [-4.654, -7.21, 5.847], [-9.308, -1.592, 5.847], [-7.757, -3.292, 7.819], [-4.654, -3.292, 7.819], [-6.206, 2.325, 7.819], [-1.552, -3.292, 7.819], [-6.206, -8.91, 7.819], [-3.103, -8.91, 7.819], [-6.206, -1.761, 7.987], [-3.103, -1.761, 7.987], [-7.757, -7.378, 7.987], [-7.757, 3.856, 7.987], [-4.654, -7.378, 7.987], [-9.308, -1.761, 7.987], [-7.757, -0.232, 8.174], [-4.654, -0.232, 8.174], [-9.308, -5.849, 8.174], [-1.551, -0.232, 8.174], [-6.206, -5.849, 8.174], [-3.103, -5.849, 8.174], [-6.206, -2.005, 10.156], [-3.103, -2.003, 10.157], [-7.757, -7.624, 10.156], [-7.758, 3.612, 10.156], [-4.654, -7.624, 10.157], [-9.309, -2.005, 10.156], [-7.757, -0.461, 10.355], [-4.654, -0.46, 10.354], [-9.308, -6.078, 10.35], [-1.55, -0.46, 10.357], [-6.205, -6.082, 10.357], [-3.102, -6.078, 10.35], [-7.753, -4.548, 10.502], [-4.654, -4.547, 10.502], [-6.206, 1.073, 10.502], [-1.55, -4.544, 10.501], [-3.1, 1.073, 10.504], [-3.1, -10.16, 10.503], [-7.755, -0.636, 12.499], [-4.662, -0.634, 12.495], [-9.309, -6.247, 12.489], [-1.539, -0.634, 12.502], [-6.202, -6.263, 12.504], [-3.103, -6.249, 12.488], [-7.756, -4.744, 12.698], [-4.65, -4.747, 12.704], [-6.206, 0.876, 12.706], [-1.557, -4.742, 12.7], [-3.102, 0.877, 12.687], [-3.095, -10.356, 12.713], [-6.201, -3.263, 12.851], [-3.107, -3.248, 12.86], [-4.658, 2.366, 12.864], [-7.764, 2.36, 12.856], [-4.648, -8.871, 12.868], [-9.3, -3.25, 12.86], [-9.3, -10.517, 14.961], [-9.406, -7.552, 15.194], [-12.412, -10.641, 14.943], [-10.773, -13.296, 15.197], [-10.803, -16.279, 14.922], [-13.962, -5.106, 14.894], [-12.444, -7.687, 15.222], [-13.895, -13.185, 15.216], [-13.976, -16.142, 14.996], [-15.552, -7.644, 15.206], [-15.553, -10.635, 14.949], [-17.078, -13.415, 15.24], [-8.71, -8.197, 17.947], [-11.417, -6.314, 17.798], [-11.428, -9.507, 17.703], [-11.832, -12.781, 17.887], [-11.946, -16.034, 17.737], [-14.07, -4.432, 17.867], [-14.11, -7.714, 17.88], [-14.228, -10.926, 17.739], [-14.547, -14.265, 17.881], [-8.983, -11.574, 17.798], [-9.172, -14.697, 17.661], [-17.01, -12.185, 17.87], [-8.151, -9.805, 20.409], [-10.737, -7.933, 20.409], [-10.866, -11.209, 20.409], [-10.995, -14.486, 20.409], [-11.124, -17.763, 20.409], [-13.322, -6.06, 20.409], [-13.452, -9.337, 20.409], [-13.581, -12.614, 20.409], [-13.71, -15.89, 20.409], [-16.037, -7.464, 20.409], [-16.167, -10.741, 20.409], [-16.296, -14.018, 20.409], [-8.97, -8.089, 22.972], [-11.555, -6.216, 22.972], [-11.685, -9.493, 22.972], [-11.814, -12.77, 22.972], [-11.943, -16.046, 22.972], [-14.141, -4.344, 22.972], [-14.27, -7.621, 22.972], [-14.4, -10.897, 22.972], [-14.529, -14.174, 22.972], [-9.099, -11.365, 22.972], [-9.228, -14.642, 22.972], [-17.115, -12.302, 22.972]]}, "work_of_adhesion_is_capped": "The calculated work to part is larger than the metal's own work of cohesion, so the work of adhesion is the latter. The work to part is the interface's, and a margin of under about 0.1 J/m² doesn't settle which would break first.", "notes_on_the_results": {"warnings": ["The first layer's atoms have moved sideways against one another by 1.1 Å in rms, so that layer has turned or rearranged under the rest of the film, and the results are for that structure. In PET-MAD this placing takes 2.40 J/m² to part, against a median of 2.40 for all 16.", "Relaxed from where they part, the two sides would give 2.85 J/m². The work to part is less, since a side lies lower when it's relaxed as it was first made."]}, "run_times": ["search of a film's placings with PET-MAD (120 atoms): 113 s on 16 vCPUs (AMD EPYC).", "r²SCAN+rVV10 relaxation of a slab, 5 runs (48 to 120 atoms): 31 to 278 s each on 16 vCPUs (AMD EPYC, Intel Xeon)."]}